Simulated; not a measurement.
{"formula": "C16H11NO2", "space_group": "P-1", "property": "electric field gradients and quadrupole couplings", "method": {"name": "r²SCAN+rVV10", "program": "dft", "known_error": "In our tests on 74 crystals, 83 quadrupole couplings of various elements lay typically 10% from the measured ones, and within 25% four times in five, though small ones can be far off."}, "notes": ["The gradients are for atoms at rest. Vzz is the tensor's principal value of largest size. A coupling is the size of eQVzz/h, for the isotope's tabulated quadrupole moment Q (Stone, IAEA, INDC(NDS)-0833, 2021). A site's number counts its element's sites in the structure's order.", "Our tests had no ²H, and no ¹⁴N in a molecule. Where water or a CH₃, NH₃ or NH₄ group turns, a measured coupling is an average, and can be far smaller.", "The remaining notes are on the crystal's structure and ground state.", "In a crystal of molecules, the gap in r²SCAN+rVV10 was typically 35 to 45% narrower than by G₀W₀ in our tests."], "caution": "Some of these results are doubtful; see the notes after them.", "structure": {"cell": {"a": 7.382, "b": 7.912, "c": 10.792, "alpha": 82.07, "beta": 91.42, "gamma": 67.43}, "sites": [["C", "2i", 0.0067, 0.1699, 0.1064], ["C", "2i", 0.0294, 0.983, 0.7075], ["C", "2i", 0.0586, 0.2589, 0.0009], ["C", "2i", 0.0834, 0.6499, 0.0986], ["C", "2i", 0.1066, 0.0698, 0.2271], ["C", "2i", 0.1445, 0.6059, 0.5558], ["C", "2i", 0.1859, 0.8273, 0.893], ["C", "2i", 0.216, 0.5053, 0.6752], ["C", "2i", 0.2269, 0.5335, 0.4503], ["C", "2i", 0.2743, 0.6463, 0.0952], ["C", "2i", 0.3028, 0.0316, 0.2729], ["C", "2i", 0.3287, 0.7365, 0.9923], ["C", "2i", 0.3674, 0.3309, 0.6894], ["C", "2i", 0.3764, 0.9183, 0.404], ["C", "2i", 0.3795, 0.3608, 0.4637], ["C", "2i", 0.4509, 0.258, 0.5836], ["H", "2i", -0.0145, 0.9443, 0.3866], ["H", "2i", 0.0471, 0.5764, 0.1801], ["H", "2i", 0.0219, 0.7394, 0.5457], ["H", "2i", 0.1532, 0.5631, 0.7572], ["H", "2i", 0.1713, 0.6133, 0.3575], ["H", "2i", 0.2049, 0.2594, -0.0013], ["H", "2i", 0.3262, 0.9389, 0.7531], ["H", "2i", 0.3821, 0.57, 0.1739], ["H", "2i", 0.422, 0.2516, 0.7823], ["H", "2i", 0.447, 0.3032, 0.3828], ["H", "2i", 0.476, 0.7341, 0.9874], ["O", "2i", 0.2901, 0.9791, 0.4937], ["O", "2i", 0.4171, 0.0878, 0.2148], ["N", "2i", 0.2004, 0.9223, 0.7782]], "relaxed_in": "r²SCAN+rVV10", "starting_structure": "a measured one from the Crystallography Open Database"}, "values": {"sites": {"C1": {"Vzz_1e21_V_per_m2": 1.99, "asymmetry": 0.52}, "C2": {"Vzz_1e21_V_per_m2": -2.91, "asymmetry": 0.81}, "C3": {"Vzz_1e21_V_per_m2": 2.74, "asymmetry": 0.19}, "C4": {"Vzz_1e21_V_per_m2": 2.58, "asymmetry": 0.13}, "C5": {"Vzz_1e21_V_per_m2": 0.7, "asymmetry": 0.53}, "C6": {"Vzz_1e21_V_per_m2": 3.67, "asymmetry": 0.02}, "C7": {"Vzz_1e21_V_per_m2": -2.74, "asymmetry": 0.06}, "C8": {"Vzz_1e21_V_per_m2": 2.98, "asymmetry": 0.08}, "C9": {"Vzz_1e21_V_per_m2": 2.96, "asymmetry": 0.12}, "C10": {"Vzz_1e21_V_per_m2": 2.65, "asymmetry": 0.12}, "C11": {"Vzz_1e21_V_per_m2": 4.19, "asymmetry": 0.29}, "C12": {"Vzz_1e21_V_per_m2": 2.31, "asymmetry": 0.27}, "C13": {"Vzz_1e21_V_per_m2": 3.38, "asymmetry": 0.13}, "C14": {"Vzz_1e21_V_per_m2": 4.83, "asymmetry": 0.15}, "C15": {"Vzz_1e21_V_per_m2": 3.44, "asymmetry": 0.11}, "C16": {"Vzz_1e21_V_per_m2": 2.27, "asymmetry": 0.48}, "H1": {"Vzz_1e21_V_per_m2": 2.94, "asymmetry": 0.05, "isotope": "2H", "quadrupole_coupling_size_MHz": 0.203, "highest_NQR_line_MHz": 0.155}, "H2": {"Vzz_1e21_V_per_m2": 2.92, "asymmetry": 0.08, "isotope": "2H", "quadrupole_coupling_size_MHz": 0.201, "highest_NQR_line_MHz": 0.155}, "H3": {"Vzz_1e21_V_per_m2": 2.78, "asymmetry": 0.06, "isotope": "2H", "quadrupole_coupling_size_MHz": 0.192, "highest_NQR_line_MHz": 0.147}, "H4": {"Vzz_1e21_V_per_m2": 2.84, "asymmetry": 0.05, "isotope": "2H", "quadrupole_coupling_size_MHz": 0.196, "highest_NQR_line_MHz": 0.15}, "H5": {"Vzz_1e21_V_per_m2": 2.87, "asymmetry": 0.06, "isotope": "2H", "quadrupole_coupling_size_MHz": 0.198, "highest_NQR_line_MHz": 0.152}, "H6": {"Vzz_1e21_V_per_m2": 2.95, "asymmetry": 0.05, "isotope": "2H", "quadrupole_coupling_size_MHz": 0.204, "highest_NQR_line_MHz": 0.155}, "H7": {"Vzz_1e21_V_per_m2": 2.92, "asymmetry": 0.14, "isotope": "2H", "quadrupole_coupling_size_MHz": 0.202, "highest_NQR_line_MHz": 0.158}, "H8": {"Vzz_1e21_V_per_m2": 2.89, "asymmetry": 0.07, "isotope": "2H", "quadrupole_coupling_size_MHz": 0.2, "highest_NQR_line_MHz": 0.153}, "H9": {"Vzz_1e21_V_per_m2": 2.85, "asymmetry": 0.07, "isotope": "2H", "quadrupole_coupling_size_MHz": 0.197, "highest_NQR_line_MHz": 0.151}, "H10": {"Vzz_1e21_V_per_m2": 2.84, "asymmetry": 0.04, "isotope": "2H", "quadrupole_coupling_size_MHz": 0.196, "highest_NQR_line_MHz": 0.15}, "H11": {"Vzz_1e21_V_per_m2": 2.91, "asymmetry": 0.07, "isotope": "2H", "quadrupole_coupling_size_MHz": 0.201, "highest_NQR_line_MHz": 0.154}, "O1": {"Vzz_1e21_V_per_m2": -17.6, "asymmetry": 0.24, "isotope": "17O", "quadrupole_coupling_size_MHz": 10.9, "highest_NQR_line_MHz": 3.23}, "O2": {"Vzz_1e21_V_per_m2": -15.9, "asymmetry": 0.06, "isotope": "17O", "quadrupole_coupling_size_MHz": 9.87, "highest_NQR_line_MHz": 2.96}, "N": {"Vzz_1e21_V_per_m2": -4.13, "asymmetry": 0.57, "Vzz_axis": "at 89° to the line to its nearest atom, an H", "isotope": "14N", "quadrupole_coupling_size_MHz": 2.04, "highest_NQR_line_MHz": 1.82}}}, "ground_state": {"method": "r²SCAN+rVV10", "program": "dft", "energy_above_hull_meV_per_atom": 211, "magnetic_order": "none"}, "notes_on_the_results": {"notes": ["By Löwdin's projections, N's p orbital along the axis of Vzz holds 1.48 electrons, and the two across it 1.25 each on average. These counts move charge from anions to cations, so they compare only between sites with like neighbours, and to about 0.03 electron. In our tests such counts followed large changes of a gradient, but not always those of about 10%.", "Where the asymmetry is near 1, Vzz's sign and axis say little.", "The remaining notes are on the crystal's structure and ground state.", "Its volume ends 7% smaller and its cell's b ends 7% shorter than in the measured structure from which it began. The calculation leaves out thermal and zero-point expansion."]}, "run_times": {"this_property": ["r²SCAN+rVV10 single point with electric field gradients (60 atoms, 75 k-points): 21 s on 16 vCPUs (Intel Xeon).", "r²SCAN+rVV10 single point (60 atoms, 75 k-points): 20 s on 16 vCPUs (AMD EPYC).", "Together these used 11 vCPU-minutes."]}}